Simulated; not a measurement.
{"formula": "KNaSe", "space_group": "Pnma", "property": "refractive index and optical absorption", "method": {"name": "r²SCAN+rVV10 by independent particles, moved to HSE06's gap, without excitons, local fields, phonons or spin–orbit coupling", "program": "dft", "known_error": "In our tests on 54 crystals with direct gaps over 1.2 eV, it missed the refractive index measured below the gap by 3% on average, while Abbe numbers were about a quarter too high, and absorption near the edge was often only half the measured."}, "notes": ["The onsets share the error of HSE06's gap. In our tests on 150 semiconductors to which it gave 1 to 4 eV, HSE06 missed the measured gap by 0.3 eV on average, and was up to about 1 eV too narrow in ionic ones.", "The remaining notes are on the crystal's structure and ground state.", "The gap in r²SCAN+rVV10 is typically 20 to 30% too narrow, by our tests."], "caution": "Some of these results are doubtful; see the notes after them.", "values": {"refractive_index_at_long_wavelengths": 1.94, "electronic_permittivity": 3.78, "refractive_index_at_589_nm": 2.04, "refractive_index_at_589_nm_by_polarisation": {"along a": 2.03, "along b": 2.03, "along c": 2.05}, "birefringence_at_long_wavelengths": 0.02, "birefringence_at_589_nm": 0.027, "abbe_number": 13, "onset_of_direct_absorption_at_1_per_μm_eV": 3.17, "onset_above_band_gap_eV": 0.06, "onset_of_direct_absorption_at_10_per_μm_eV": 4.08, "direct_absorption_at_589_nm_per_μm": 0, "efficiency_of_an_ideal_solar_cell_0.5_μm_thick_by_direct_absorption_percent": 3.0}, "structure": {"cell": {"a": 8.005, "b": 4.789, "c": 8.571}, "sites": [["K", "4c", 0.0108, 0.25, 0.1867], ["Na", "4c", 0.1471, 0.25, 0.5758], ["Se", "4c", 0.2801, 0.25, 0.8958]], "relaxed_in": "r²SCAN+rVV10", "starting_structure": "a measured one from the Crystallography Open Database"}, "ground_state": {"method": "r²SCAN+rVV10", "program": "dft", "energy_above_hull_meV_per_atom": 0, "magnetic_order": "none"}, "notes_on_the_results": {"notes": ["Every transition is moved up by 0.36 eV, which makes the least direct gap 3.11 eV, as in HSE06. That is also its band gap.", "The transition across r²SCAN+rVV10's least direct gap, at Γ, is allowed: its Kane energy 2|p|²/m is 2.58 eV, as a mean over polarisations (7.7 along a, 0.00 along b and 0.00 along c). Another strong transition lies only 0.08 eV higher, and isn't counted.", "Some polarisation reaches 1 per μm at 3.12 eV, and at 3.22 eV all of them do, a spread of 0.10 eV. By axis, it is first reached at 3.12 eV along a, 3.19 eV along b and 3.22 eV along c.", "Up to 10 eV, the mean ε₂, smoothed, has a peak of 8.7 at 5.6 eV.", "Sunlight (AM1.5G) offers 1.3 mA/cm² above the band gap of 3.11 eV, of which a film 500 nm thick on a mirror, with no reflection at its front, absorbs 1.2. With only the radiative loss of a perfect absorber with that gap, a film's efficiency would be 3.0%.", "Spin–orbit coupling, which is left out, narrows the band gap by 0.08 eV, and may move the onsets by as much."]}, "run_times": {"this_property": ["HSE06 single point with band energies (12 atoms, 45 k-points, bands at 7 k-points): 33 s on 16 vCPUs (AMD EPYC).", "r²SCAN+rVV10 single point with independent-particle optics, 2 runs (12 atoms, 54 k-points): 20 s (1 k-point for the optics, 26 empty bands) and 4.7 min (59 empty bands) on 4 vCPUs (AMD EPYC).", "Together these used 29 vCPU-minutes."]}}